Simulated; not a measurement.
{"formula": "Ca4FeO5", "space_group": "C2/m", "property": "altermagnetism and spin splitting", "method": {"name": "r²SCAN+U (U = 2.5 eV on Fe)", "program": "dft", "known_error": "Its classing of a given order agreed with a second analysis for all 137 antiferromagnets in our tests, so it is as sure as the calculated order and structure."}, "notes": ["The remaining notes are on the crystal's structure and ground state.", "In our tests on oxides, the gap in r²SCAN with a U missed measured ones by 0.5 eV on average, and was about as often too wide as too narrow.", "r²SCAN+U can choose the wrong magnetic order, or give one to a crystal that really has none.", "With a U, an order of the d orbitals can distort a crystal far more than it really does."], "caution": "The crystal's structure or ground state is in some doubt; see the notes after the results.", "values": {"is_altermagnet": false, "largest_spin_moment_within_a_sphere_μB": 3.48}, "structure": {"cell": {"a": 10.411, "b": 4.744, "c": 7.349, "beta": 134.12}, "sites": [["Ca", "4i", 0.2062, 0, 0.6062], ["Ca", "4i", 0.4005, 0, 0.1975], ["Fe", "2a", 0, 0, 0], ["O", "2b", 0, 0.5, 0], ["O", "4i", 0.0908, 0, 0.8128], ["O", "4i", 0.299, 0, 0.3966]], "relaxed_in": "r²SCAN+U (U = 2.5 eV on Fe)", "starting_structure": "a calculated one from the Alexandria database"}, "ground_state": {"method": "r²SCAN+U", "program": "dft", "energy_above_hull_meV_per_atom": 36, "magnetic_order": "antiferromagnetic"}, "notes_on_the_results": {"notes": ["In the calculated order, spins are opposed in all of the Fe–Fe pairs at 4.74 Å and in half at 5.72 Å. The real crystal's pattern can be another.", "It isn't an altermagnet, since a translation takes one spin's atoms to the other's, which makes the two spins' bands the same at every k-point. None of the orders that were searched is one.", "The remaining notes are on the crystal's structure and ground state.", "The crystal's relaxation began in space group I4 with 10 atoms in the primitive cell, and didn't keep that symmetry.", "The lowest calculated mixture of competing phases rests on the fitted energy of Fe, with which that metal's compounds are usually off by 0.1 eV for each of its atoms, and seldom by over 0.3. Alloys and other metal-rich compounds of Fe are left out in r²SCAN+U, and one of them might lower the mixture."]}}